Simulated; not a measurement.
{"formula": "Co2Ni4Rh3", "space_group": "P-1", "property": "relaxed structure and formation energy", "method": {"name": "r²SCAN", "program": "dft", "known_error": "On magnetic metals in our tests, it missed measured formation enthalpies by 0.08 eV per atom and volumes by 2% on average. Its competing phases and elements may have used any of our builds. Put on one zero, their energies agreed within 0.13 meV per atom in nine of ten, but about one magnetic run in fifty ended in another state."}, "notes": ["A learned potential took the relaxation's first steps, and DFT finished it. No distortion of lower symmetry was looked for, except any that an order of spins or orbitals brings, so the crystal may be unstable against one.", "The hull is built from a list of measured and predicted phases of these elements, in the same method. Most of those were relaxed by a learned potential and then loosely by DFT, which in a few left the potential's cell as it was.", "In our tests the cohesive energies of 22 transition metals missed by 0.4 eV per atom on average, and a compound carries its elements' errors in proportion.", "The states at the Fermi level are averaged over about 0.1 eV.", "A label such as Co1 counts that element's sites, in the structure's order.", "The formation energy is relative to ferromagnetic fcc Co (lower in r²SCAN than its usual form), ferromagnetic fcc Ni and fcc Rh.", "Our list of phases has no other structure of this formula, so none was compared.", "r²SCAN puts the magnetic metals Cr, Fe and Co too low in energy beside many of their compounds, so one that has been made can seem unstable, most of all where that element is among its competing phases. In our tests, the formation energies of CoSb, Co₂P, Zr₂Co, HfCo₂, FeGe, FeSi and Cr₃Si lay about 0.1 to 0.2 eV per atom above measured ones, but those of Pt's alloys with Cr or Fe (CrPt₃, FePt, FePt₃ and Fe₃Pt) lay about as far below.", "The calculation leaves out spin–orbit coupling, which is strong on Rh, and can change or remove the moments, and with them the order and any gap.", "r²SCAN can give a metal moments that are too large, or that the real one lacks, and can choose the wrong order."], "structure": {"cell": {"a": 4.448, "b": 6.652, "c": 7.883, "alpha": 72.7, "beta": 74.69, "gamma": 89.91}, "sites": [["Co", "2i", 0.1069, 0.3588, 0.1113], ["Co", "2i", 0.3362, 0.918, 0.6641], ["Ni", "2i", 0.0031, 0.5838, 0.3346], ["Ni", "2i", 0.2307, 0.978, 0.2194], ["Ni", "2i", 0.3293, 0.7502, 0.0034], ["Ni", "2i", 0.4398, 0.6914, 0.443], ["Rh", "2i", 0.1044, 0.1972, 0.4484], ["Rh", "2i", 0.2245, 0.1368, 0.8841], ["Rh", "2i", 0.4389, 0.5322, 0.7814]], "relaxed_in": "r²SCAN", "before_relaxation": {"source": "a calculated one from the Alexandria database", "space_group": "P-1", "cell": {"a": 4.493, "b": 6.708, "c": 7.999, "alpha": 72.52, "beta": 74.53, "gamma": 89.78}, "sites": [["Co", "2i", 0.107, 0.36, 0.1115], ["Co", "2i", 0.3367, 0.9185, 0.6651], ["Ni", "2i", 0.0034, 0.585, 0.3343], ["Ni", "2i", 0.2274, 0.9778, 0.2203], ["Ni", "2i", 0.3294, 0.7485, 0.0011], ["Ni", "2i", 0.4407, 0.6933, 0.4431], ["Rh", "2i", 0.106, 0.197, 0.447], ["Rh", "2i", 0.2266, 0.1364, 0.8853], ["Rh", "2i", 0.4385, 0.5311, 0.781]]}}, "values": {"formation_energy_eV_per_atom": 0.008, "energy_above_hull_meV_per_atom": 21, "cohesive_energy_eV_per_atom": 4.92, "band_gap_eV": 0.0, "states_at_fermi_level_per_eV_per_atom": 0.9, "unenhanced_sommerfeld_coefficient_mJ_per_K2_per_mol_of_atoms": 2.12, "density_g_per_cm3": 10.26, "volume_Å3_per_atom": 11.89, "magnetic_order": "ferromagnetic", "kind_of_order_is_decided_in_this_method": true, "net_moment_μB_per_formula_unit": 10.06, "dimensions_of_bonding": 3, "is_polar": false, "nearest_neighbours_Å": {"Ni–Ni": 2.5, "Co–Co": 2.52, "Co–Ni": 2.52, "Ni–Rh": 2.52}, "neighbours": {"Co1": "5 Ni at 2.53 to 2.61 Å, 5 Rh at 2.53 to 2.60 Å and 2 Co at 2.53 and 2.58 Å [anticuboctahedron]", "Co2": "2 Co at 2.52 and 2.58 Å, 5 Ni at 2.52 to 2.61 Å and 5 Rh at 2.53 to 2.61 Å [anticuboctahedron]", "Ni1": "6 Ni at 2.50 to 2.61 Å, 5 Rh at 2.52 to 2.61 Å and 1 Co at 2.59 Å [anticuboctahedron]", "Ni2": "3 Co (1 at 2.52, 1 at 2.53 and 1 at 2.61 Å), 5 Rh at 2.54 to 2.59 Å and 4 Ni (1 at 2.54, 2 at 2.55 and 1 at 2.61 Å) [anticuboctahedron]", "Ni3": "4 Co at 2.54 to 2.61 Å, 3 Ni (1 at 2.54 and 2 at 2.55 Å) and 5 Rh at 2.54 to 2.58 Å [anticuboctahedron]", "Ni4": "5 Ni at 2.50 to 2.60 Å, 5 Rh (2 at 2.53, 1 at 2.56 and 2 at 2.59 Å) and 2 Co at 2.58 and 2.59 Å [anticuboctahedron]", "Rh1 and Rh3": "6 Ni at 2.52 to 2.61 Å, 4 Co at 2.53 to 2.61 Å and 2 Rh at 2.60 to 2.61 Å [anticuboctahedron]", "Rh2": "8 Ni at 2.53 to 2.58 Å, 2 Co at 2.53 and 2.60 Å and 2 Rh at 2.60 and 2.61 Å [anticuboctahedron]"}, "lowest_mixture_of_other_formulas": [{"formula": "Ni4Rh", "space_group": "I4/m", "share_of_atoms": 0.556, "formation_energy_eV_per_atom": -0.002, "structure_is_from": "Alexandria"}, {"formula": "Co7Rh6", "space_group": "R-3m", "share_of_atoms": 0.413, "formation_energy_eV_per_atom": -0.029, "structure_is_from": "our own calculations"}, {"formula": "Rh", "share_of_atoms": 0.032}], "energy_above_that_mixture_meV_per_atom": 21}, "run_times": {"relaxation_and_ground_state": ["The learned potential PET-OMat, first guess at the structure, which DFT may not use (18 atoms): 6 s on 4 vCPUs (AMD EPYC).", "r²SCAN single point, 54 runs: from 23 s (18 atoms, 240 k-points, light settings) to 3.2 min (36 atoms, 135 k-points, spin-polarised, light settings) on 16 vCPUs (Intel Xeon), summing to 77 min.", "r²SCAN relaxation, 3 runs (spin-polarised, 5 steps): from 71 s to 4.0 min (both of those: 18 atoms, 210 k-points) on 16 vCPUs (Intel Xeon), summing to 7.3 min.", "r²SCAN single point, with its SCF unconverged (18 atoms, 240 k-points, spin-polarised, light settings): 21 min on 16 vCPUs (Intel Xeon).", "r²SCAN single point (18 atoms, 240 k-points, spin-polarised, light settings): 7.3 min on 32 vCPUs (Intel Xeon).", "r²SCAN single point with band energies, 3 runs (18 atoms, 432 k-points, spin-polarised): from 2.6 min to 4.7 min (both of those: bands at 185 k-points) on 16 vCPUs (Intel Xeon), summing to 11 min.", "Together these used 35 vCPU-hours."]}}